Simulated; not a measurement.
{"formula": "CaNiGa5", "space_group": "P4/mmm", "property": "electric field gradients and quadrupole couplings", "method": {"name": "r²SCAN", "program": "our DFT code", "known_error": "In our tests on 74 crystals, 83 quadrupole couplings of various elements lay typically 10% from the measured ones, and within 25% four times in five, though small ones can be far off."}, "notes": ["The gradients are for atoms at rest. Vzz is the tensor's principal value of largest size. A coupling is the size of eQVzz/h, for the isotope's tabulated quadrupole moment Q (Stone, IAEA, INDC(NDS)-0833, 2021). A site's number counts its element's sites in the structure's order.", "The gradient at Ni is less sure than the known error says. In our repeats of gradients over 0.3 × 10²¹ V/m² that passed our other checks, our DFT code's and VASP's sizes differed by over a quarter at 17 of 48 sites of Ni and 12 of 44 of Ir, against 4% of all others."], "caution": "Some of these results are doubtful; see the notes after them.", "structure": {"cell": {"a": 4.233, "c": 6.739}, "sites": [["Ca", "1a", 0, 0, 0], ["Ni", "1b", 0, 0, 0.5], ["Ga", "1c", 0.5, 0.5, 0], ["Ga", "4i", 0, 0.5, 0.3073]], "relaxed_in": "r²SCAN", "starting_structure": "a calculated one from the Alexandria database"}, "values": {"sites": {"Ca": {"Vzz_1e21_V_per_m2": 0.29, "asymmetry": 0.0, "isotope": "43Ca", "quadrupole_coupling_size_MHz": 0.284, "highest_NQR_line_MHz": 0.061}, "Ni": {"Vzz_1e21_V_per_m2": -1.38, "asymmetry": 0.0, "isotope": "61Ni", "quadrupole_coupling_size_MHz": 5.42, "highest_NQR_line_MHz": 2.71}, "Ga1": {"Vzz_1e21_V_per_m2": 3.46, "asymmetry": 0.0, "Vzz_axis": "along c", "isotope": "69Ga", "quadrupole_coupling_size_MHz": 14.3, "highest_NQR_line_MHz": 7.15}, "Ga2": {"Vzz_1e21_V_per_m2": 10.5, "asymmetry": 0.35, "Vzz_axis": "at right angles to c", "isotope": "69Ga", "quadrupole_coupling_size_MHz": 43.3, "highest_NQR_line_MHz": 22.1}}}, "ground_state": {"method": "r²SCAN", "program": "our DFT code", "energy_above_hull_meV_per_atom": 92, "magnetic_order": "none"}, "notes_on_the_results": {"notes": ["By Löwdin's projections, Ga1's p orbital along the axis of Vzz holds 0.63 electrons, and the two across it 0.72 each on average; Ga2's p orbital along the axis of Vzz holds 0.53 electrons, and the two across it 0.76 each on average. These counts move charge from anions to cations, so they compare only between sites with like neighbours, and to about 0.03 electron. In our tests such counts followed large changes of a gradient, but not always those of about 10%.", "At Ca and Ni, a coarser mesh of k-points may change the gradient by up to a quarter, or by 0.04 × 10²¹ V/m² where it is small."]}, "run_times": {"this_property": ["Our DFT code, r²SCAN single point with electric field gradients (7 atoms, 3,136 k-points): 12 s on 16 vCPUs (AMD EPYC).", "Our DFT code, r²SCAN single point with electric field gradients (7 atoms, 1,536 k-points): 25 s on 4 vCPUs (AMD EPYC).", "Our DFT code, r²SCAN single point (7 atoms, 720 k-points): 21 s on 4 vCPUs (AMD EPYC).", "Together these used 6.3 vCPU-minutes."]}}